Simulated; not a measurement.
{"formula": "Ag3Co2Cl8", "space_group": "C2/m", "property": "Bader charges", "method": {"name": "r²SCAN+U (U = 2.3 eV on Co), with Bader's analysis of the density", "program": "our DFT code", "known_error": "In our tests on over 100 crystals, our DFT code's and VASP's mean charges of an element differed by 0.01 e in the median, and by about 0.3 e at most, in perchlorates, where our DFT code's match a calculation with all the electrons."}, "notes": ["Sites are numbered by element in the order of the structure's list, and are given only where an element's atoms differ by 0.05 e or more.", "A Bader charge is not an oxidation state: in a salt it's usually smaller, and in an alloy it also counts how the atoms share the space.", "Our own script averages the atoms' charges, and gives any maximum of the density on a bond between two like atoms of a non-metal or metalloid to those atoms.", "Electrons between the atoms, as in an electride, count as an atom's unless the density has a maximum there.", "The remaining notes are on the crystal's structure and ground state.", "r²SCAN+U can choose the wrong magnetic order, or give one to a crystal that really has none."], "caution": "The crystal's structure or ground state is in some doubt; see the notes after the results.", "structure": {"cell": {"a": 12.575, "b": 7.822, "c": 6.548, "beta": 107.82}, "sites": [["Ag", "2a", 0, 0, 0], ["Ag", "4h", 0, 0.2798, 0.5], ["Co", "4i", 0.3153, 0, 0.8637], ["Cl", "4i", 0.1232, 0, 0.737], ["Cl", "4i", 0.3584, 0, 0.2262], ["Cl", "8j", 0.1223, 0.2587, 0.2571]], "relaxed_in": "r²SCAN+U (U = 2.3 eV on Co)", "starting_structure": "a calculated one from the Alexandria database"}, "values": {"mean_charges_e": {"Ag": 0.72, "Co": 1.24, "Cl": -0.58}, "charges_of_unlike_sites_e": {"Ag1": 0.69, "Ag2": 0.74}, "mean_basin_volumes_Å3": {"Ag": 18.4, "Co": 13.1, "Cl": 28.1}}, "ground_state": {"method": "r²SCAN+U", "program": "our DFT code", "energy_above_hull_meV_per_atom": 52, "magnetic_order": "ferromagnetic"}, "notes_on_the_results": {"notes": ["The remaining notes are on the crystal's structure and ground state.", "The crystal comes out as a metal with its U, which suits insulators: a U favours moments, and an order of charges or orbitals that would open a gap can be missed."]}, "run_times": {"this_property": ["Our DFT code, r²SCAN+U single point with Bader charges (13 atoms, 336 k-points, spin-polarised): 2.6 min on 16 vCPUs (Intel Xeon)."]}}